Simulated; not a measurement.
{"formula": "Zr5AgPb3", "space_group": "P6_3/mcm", "property": "vacancy", "of": {"defect": "Ag vacancy", "charge": 0}, "method": {"name": "r²SCAN supercell, relaxed in a fixed cell", "program": "dft", "known_error": "In 25 pure metals the vacancy's energy was 0.3 eV from the measured one on average and up to 1.1 eV off; no alloy or metallic compound was checked, and of magnetic compounds only two oxides, whose O vacancies were 0.3 and 0.9 eV too high."}, "notes": ["It is in a supercell of 54 atoms that repeats every 10.7 Å.", "In the compound the chemical potential of Ag is at most its element's, and wherever it is lower, the vacancy costs less by as much.", "The values leave out spin–orbit coupling."], "values": {"formation_energy_with_its_atom_put_in_its_element_eV": 0.45, "the_same_with_no_atom_moved_eV": 0.67, "element_as": "fcc Ag (space group Fm-3m)", "change_of_net_moment_muB": 0.0}, "structure": {"cell": {"a": 8.839, "c": 5.971}, "sites": [["Zr", "4d", "1/3", "2/3", 0], ["Zr", "6g", 0.2796, 0, 0.25], ["Ag", "2b", 0, 0, 0], ["Pb", "6g", 0.622, 0, 0.25]], "relaxed_in": "r²SCAN", "starting_structure": "a calculated one from the Materials Project"}, "ground_state": {"method": "r²SCAN", "program": "dft", "energy_above_hull_meV_per_atom": 0, "magnetic_order": "none"}, "notes_on_the_results": {"notes": ["Relaxing moves the nearest atoms: 6 Zr by 0.19 Å inwards; 2 Ag by 0.18 Å outwards.", "A learned potential (PET-OMat) gave DFT its first guess, and found no other low minimum by pushing the atoms around this vacancy."]}, "run_times": {"this_property": ["The learned potential PET-OMat, relaxations of a supercell with a vacancy (53 atoms, 1 defect position): 43 s on 16 vCPUs (AMD EPYC).", "r²SCAN relaxation in a fixed cell, 2 runs (3×3×3 k-mesh): 15 s (54 atoms, 3 steps) and 39 s (53 atoms, 4 steps) on 16 vCPUs.", "r²SCAN single point, 5 runs: from 21 s (18 atoms, 384 k-points) to 62 s (53 atoms, 3×3×3 k-mesh, spin-polarised) on 16 vCPUs, summing to 3.1 min.", "r²SCAN single point (18 atoms, 81 k-points): 10 s on 4 vCPUs (AMD EPYC).", "Together these used 77 vCPU-minutes.", "Its runs, timed or not, include those on the perfect crystal, but not any shared ones behind its element's energy."]}}